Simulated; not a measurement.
{"formula": "BaGa2Se4", "space_group": "Cccm", "property": "point defect", "of": {"defect": "Se on Ga's site"}, "method": {"name": "r²SCAN+rVV10 supercell at one k-point, searched from several starting structures in PBEsol, corrected for its size, and set against HSE06's band edges", "program": "VASP 6.6.1, with our DFT code for the band edges and the permittivity, and pydefect 0.10.1 for the correction"}, "notes": ["Charges from +3 to −3 were calculated, in a supercell of 56 atoms whose images lie 12.5 Å apart. There, at one mean-value k-point, away from Γ, VASP relaxed 29 defect structures with PBEsol, and then, with r²SCAN+rVV10, the best at each charge that the defect held. A relaxation stops, often at its first step in the second functional, once it is predicted to gain under 4 meV more in the first or 8 meV in the second, and that gain is counted. One that runs out of steps may have up to 50 meV left. The size correction (after Kumagai and Oba) uses a static permittivity of 8.0 to 10.9 by axis.", "The remaining notes are on the crystal's structure and ground state.", "The gap in r²SCAN+rVV10 is typically 20 to 30% too narrow, by our tests."], "structure": {"cell": {"a": 6.269, "b": 11.285, "c": 11.334}, "sites": [["Ba", "4a", 0, 0, 0.25], ["Ga", "8l", 0.0007, 0.2573, 0], ["Se", "8k", 0.25, 0.25, 0.163], ["Se", "8l", 0.2405, 0.9131, 0]], "relaxed_in": "r²SCAN+rVV10", "starting_structure": "a calculated one from the Materials Project"}, "values": {"host_band_gap_eV": 2.81, "stable_charges": [1, 0, -1, -2, -3], "transition_levels": [{"charges": "+1/0", "above_valence_band_eV": 1.05, "below_conduction_band_eV": 1.76}, {"charges": "0/-1", "above_valence_band_eV": 1.49, "below_conduction_band_eV": 1.32}, {"charges": "-1/-2", "above_valence_band_eV": 2.18, "below_conduction_band_eV": 0.63}, {"charges": "-2/-3", "above_valence_band_eV": 2.5, "below_conduction_band_eV": 0.32}], "formation_energy_with_fermi_level_at_valence_band_top_eV": {"+3": 0.71, "+2": 0.64, "+1": 0.53, "0": 1.58, "-1": 3.07, "-2": 5.25, "-3": 7.74}, "formation_energy_with_fermi_level_in_mid_gap_eV": 1.58, "growth_for_these_energies": {"favours_the_defect": "most", "chemical_potentials_from_elements_at_0_K_eV": {"Se": 0.0, "Ga": -1.93}, "in_equilibrium_with": ["elemental Se", "solid BaSe₃ from the Materials Project"]}, "opposite_growth": {"chemical_potentials_from_elements_at_0_K_eV": {"Se": -1.35, "Ga": -0.01}, "in_equilibrium_with": ["solid Ba₂Ga₂Se₅ (structure by analogy)", "solid GaSe from the Materials Project"], "adds_to_formation_energy_eV": 3.27}, "unpaired_electrons": {"+1": 0, "0": 1, "-1": 0, "-2": 1, "-3": 0}, "capture_of_a_carrier": {"charge_before": -1, "captures": "hole", "zero_phonon_line_eV": 1.49, "relaxation_energy_eV": 0.46, "mean_phonon_energy_meV": 13, "huang_rhys_factor": 35.1, "classical_barrier_to_nonradiative_capture_eV": 0.58, "emission_peak_if_radiative_eV": 1.03, "emission_width_at_300_K_eV": 0.37}}, "ground_state": {"method": "r²SCAN+rVV10", "program": "our DFT code", "energy_above_hull_meV_per_atom": 0, "magnetic_order": "none"}, "notes_on_the_results": {"notes": ["Aligned by the mean electrostatic potential, HSE06's valence-band top lies 0.29 eV below r²SCAN+rVV10's, and its conduction-band bottom 0.33 eV above r²SCAN+rVV10's, whose gap is 2.19 eV with the supercell's settings. Unless it is said below, a deep level stays put while those edges move, so its depth changes by that edge's shift.", "At a charge of +1, it has 4 Se at 2.46 to 2.57 Å, where Ga had 4 Se at 2.40 to 2.45 Å. At a charge of 0, with one unpaired electron and 85% of the atoms' spin on two Se, it has 4 Se at 2.53 to 3.08 Å and 1 Ga at 3.08 Å, where Ga had 4 Se at 2.40 to 2.45 Å and 1 Ga at 3.13 Å, and lies 0.4 Å off the site. At a charge of −1, it has 3 Se at 2.48 to 2.63 Å and 1 Ga at 3.00 Å, where Ga had 4 Se at 2.40 to 2.45 Å and 1 Ga at 3.13 Å (of which 1 Se is now 3.61 Å away), and lies 0.7 Å off the site. At a charge of −2, with one unpaired electron and 66% of the atoms' spin on two Se, it has 2 Se at 2.48 to 2.60 Å, where Ga had 4 Se at 2.40 to 2.45 Å (of which 2 Se are now 3.98 Å away), and lies 1.8 Å off the site, and one Se atom has moved 0.8 Å away from the defect's site. At a charge of −3, it has 2 Se at 2.53 to 2.75 Å, where Ga had 4 Se at 2.40 to 2.45 Å (of which 2 Se are now 3.77 to 3.96 Å away), and lies 1.6 Å off the site, and one Se atom has moved 1.0 Å away from the defect's site.", "At a charge of +3 it or the atoms near it can rearrange, but the best such structure that was found misses being stable by 0.18 eV where it comes nearest: it has 3 Se at 2.38 to 2.45 Å, where Ga had 4 Se at 2.40 to 2.45 Å (of which 1 Se is now 3.13 Å away), and lies 0.3 Å off the site, and 2 Se atoms have moved 0.6 to 0.7 Å off their sites, and two Se have formed a bond of 2.40 Å.", "At a charge of −1 the defect can capture a hole from the valence-band top, which frees 1.49 eV. The atoms then move, by 4.7 amu^½ Å in mass-weighted distance, and give 0.46 eV to phonons, so the emission peaks at 1.03 eV. Of that relaxation, 0.13 eV is the correction for the cell's size, mostly for the ions' polarisation beyond it. The motion and its forces are only those within the cell. By the forces that set off that motion, the phonons' mean energy is 13 meV, and so the Huang–Rhys factor is 35. That makes the band 0.18 eV wide at half its height in the cold, and 0.37 eV at 300 K. The two states' parabolas cross 0.58 eV up, which is the classical barrier to capture without light. Any error in HSE06's gap passes into these energies. Stiff modes rule the phonons' mean energy, so the Huang–Rhys factor is a lower bound. In our tests in GaN, this method's emission peaks were 0.15 to 0.9 eV too low.", "With the Fermi level less than 0.23 eV below the conduction-band bottom its energy is below zero, so it would form until it had pushed the Fermi level back.", "The size correction reaches 1.8 eV, so the energy at a charge of +3 and −3 is less sure. The level (−2/−3) lies inside r²SCAN's own conduction band, and would leave the gap if it moved with that edge to HSE06's. Only the nearest neighbours are listed, so longer bonds may be left out. HSE06 often makes so wide a gap too narrow, by a few tenths of an eV or, in the widest, by over 2 eV, so levels may lie further from one edge or both than is given, and one just inside the true gap may be missed. The edges' error also passes into the formation energies of charged states, and of those with a shallow or localised carrier."], "on_the_method": {"known_error": "This sort of defect wasn't checked systematically, but donors' levels deeper than 0.1 eV were 0.4 eV from measured ones on average, and anion vacancies' 0.6 eV; formation energies were 0.5 eV off for Schottky and Frenkel pairs, nearly all in halides, and a like calculation of neutral oxygen vacancies was 0.8 eV off."}}, "run_times": {"this_property": ["Our DFT code, r²SCAN single point, 2 runs (14 atoms): 8 s (24 k-points) and 24 s (108 k-points) on 4 vCPUs.", "Our DFT code, r²SCAN single point with band energies, 3 runs (14 atoms, 24 k-points): from 9 s (bands at 6 k-points) to 20 s (bands at 50 k-points) on 4 vCPUs, summing to 45 s.", "Our DFT code, HSE06 single point with band energies (14 atoms, 24 k-points, bands at 2 k-points): 2.6 min on 16 vCPUs (Intel Xeon).", "Our DFT code, r²SCAN single point with band energies (14 atoms, 75 k-points, bands at 4 k-points): 24 s on 4 vCPUs (Intel Xeon).", "Our DFT code, r²SCAN DFPT Γ-point phonons, permittivity and Born charges with their ground state (14 atoms, 48 k-points, further k-points of its own for the field's response): 2.1 min on 16 vCPUs (Intel Xeon).", "pydefect, finite-size charge corrections, 33 runs: 2 to 3 s each on 4 vCPUs, summing to 77 s.", "Its runs, timed or not, include those on the perfect crystal, and any on an element, but not those behind its hull of competing phases."]}}